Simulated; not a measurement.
{"formula": "K3HgF6", "space_group": "P2_1/c", "property": "refractive index and optical absorption", "method": {"name": "r²SCAN by independent particles, moved to HSE06's gap, without excitons, local fields, phonons or spin–orbit coupling", "program": "dft", "known_error": "We have no test on magnets, and in our tests on 54 other crystals with direct gaps over 1.2 eV, it missed the refractive index measured below the gap by 3% on average."}, "notes": ["The onsets share the error of HSE06's gap. We have no test on such magnets, and in our tests on 44 magnetic insulators of 3d metals HSE06 missed the measured gap by 0.7 eV on average.", "Coordinates of k are in the reciprocal axes of the conventional cell.", "The remaining notes are on the crystal's structure and ground state.", "r²SCAN can choose the wrong magnetic order, or give one to a crystal that really has none."], "caution": "Some of these results are doubtful; see the notes after them.", "values": {"refractive_index_at_long_wavelengths": 1.57, "electronic_permittivity": 2.45, "refractive_index_at_589_nm": 1.6, "refractive_index_at_589_nm_by_polarisation": {"along b": 1.52, "perpendicular to the bc plane": 1.6, "along c": 1.67}, "birefringence_at_long_wavelengths": 0.105, "birefringence_at_589_nm": 0.154, "abbe_number": null, "onset_of_direct_absorption_at_1_per_μm_eV": 1.56, "onset_above_band_gap_eV": 0.08, "onset_of_direct_absorption_at_10_per_μm_eV": 3.81, "direct_absorption_at_589_nm_per_μm": 0, "efficiency_of_an_ideal_solar_cell_0.5_μm_thick_by_direct_absorption_percent": 10.3}, "structure": {"cell": {"a": 6.287, "b": 6.658, "c": 10.574, "beta": 124.18}, "sites": [["K", "2a", 0, 0, 0], ["K", "4e", 0.2145, 0.0584, 0.7419], ["Hg", "2d", 0.5, 0, 0.5], ["F", "4e", 0.1898, 0.1764, 0.4618], ["F", "4e", 0.2195, 0.7239, 0.4108], ["F", "4e", 0.4023, 0.0667, 0.2802]], "relaxed_in": "r²SCAN", "starting_structure": "a calculated one from the Alexandria database"}, "ground_state": {"method": "r²SCAN", "program": "dft", "energy_above_hull_meV_per_atom": 2, "magnetic_order": "ferromagnetic", "kind_of_order_is_decided_in_this_method": false}, "notes_on_the_results": {"notes": ["Every transition is moved up by 1.18 eV, which makes the least direct gap 1.55 eV, as in HSE06. The band gap in HSE06 is 1.49 eV, and without phonons nothing is absorbed between the two.", "The transition across r²SCAN's least direct gap, at a point near k = (0.25, 0.2, −0.23), is forbidden or nearly so: its Kane energy 2|p|²/m is under 0.01 eV. No transition at that point up to 3.0 eV higher has a mean Kane energy of 1 eV.", "The polarisations' onsets lie close together: their spread, from where one reaches 1 per μm to where all do, is 0.06 eV.", "Up to 9 eV, the mean ε₂, smoothed by 0.1 eV, has peaks of 0.31 at 2.6 eV, 1.9 at 3.9 eV, 6.0 at 4.7 eV and 1.0 at 7.8 eV.", "The mean index rises by 0.0880 from 656 to 486 nm, for an Abbe number of 6.8, which doesn't count, since the crystal absorbs at or near those wavelengths.", "Sunlight (AM1.5G) offers 29.4 mA/cm² above the band gap of 1.49 eV, of which a film 500 nm thick on a mirror, with no reflection at its front, absorbs 9.7 by direct transitions. With only the radiative loss of a perfect absorber with that gap, a film's efficiency would be 10.3%. That is as uncertain as the absorption near the edge.", "The shift exceeds the gap that it corrects, so the strength of the absorption near the edge is uncertain. Where that absorption is strong, the index is uncertain too, even at long wavelengths. In a magnet one shift for all transitions is crude, and those within an ion's own shell, which colour many such crystals, are missing. If p, d or f levels of Hg form a band edge, spin–orbit coupling mixes them, which can brighten a weak or forbidden transition, though not one that parity forbids.", "The remaining notes are on the crystal's structure and ground state.", "The magnetic order is undecided, since the lowest states are too close to rank with confidence.", "The gap depends on the order: in r²SCAN and on the same k-points, another state, with opposed spins and no net moment, has a gap that is 0.10 eV wider.", "In r²SCAN, a gap as narrow as this crystal's is often half the real one, or less."]}, "run_times": {"this_property": ["HSE06 single point with band energies (20 atoms, 24 k-points, bands at 6 k-points, spin-polarised): 97 s on 16 vCPUs (AMD EPYC).", "r²SCAN single point with independent-particle optics (20 atoms, 108 k-points, 163 bands, k·p interpolation between the k-points, spin-polarised): 40 s on 16 vCPUs (AMD EPYC).", "r²SCAN single point with independent-particle optics (20 atoms, 108 k-points, 1 k-point for the optics, 25 empty bands, spin-polarised): 53 s on 16 vCPUs (Intel Xeon).", "Together these used 51 vCPU-minutes."]}}